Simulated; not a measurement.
{"formula": "Tl3TaSeS3", "space_group": "R3m", "property": "band gap", "method": {"name": "HSE06, without phonons or spin–orbit coupling, but for the values that name the coupling", "program": "dft", "known_error": "In our tests on 56 compounds of Tl, Pb or Bi, HSE06 without spin–orbit coupling missed the measured gap by 0.5 eV on average, and was usually too wide."}, "notes": ["The change that spin–orbit coupling makes to the gap is from HSE06 made self-consistent with it.", "In our tests on 16 gaps under 4 eV, HSE06 with the coupling was 0.2 eV narrower than measured on average, and it can be 1 eV narrower in an ionic crystal.", "Coordinates of k are in the reciprocal axes of the conventional cell."], "values": {"band_gap_eV": 2.85, "gap_type": "direct", "valence_top_at": "zone-boundary point k = (0.5, 0.5, 0)", "conduction_bottom_at": "zone-boundary point k = (0.5, 0.5, 0)", "least_direct_gap_eV": 2.85, "band_gap_with_spin_orbit_eV": 2.37, "gap_type_with_spin_orbit": "indirect", "least_direct_gap_with_spin_orbit_eV": 2.55}, "structure": {"cell": {"a": 10.676, "c": 6.968}, "sites": [["Tl", "9b", 0.1558, 0.8442, 0], ["Ta", "3a", 0, 0, 0.6367], ["Se", "3a", 0, 0, 0.2886], ["S", "9b", 0.2187, 0.7813, 0.4196]], "relaxed_in": "r²SCAN+rVV10", "starting_structure": "a calculated one from the Open Quantum Materials Database"}, "ground_state": {"method": "r²SCAN+rVV10", "program": "dft", "energy_above_hull_meV_per_atom": 0, "band_gap_eV": 2.47, "band_gap_with_spin_orbit_eV": 2.0, "magnetic_order": "none"}, "run_times": {"this_property": ["HSE06 single point with band energies, 2 runs (8 atoms): 10 s (3×3×3 k-mesh, bands at 2 k-points) and 50 s (54 k-points, bands at 3 k-points) on 16 vCPUs.", "HSE06+SOC single point with band energies (8 atoms, 3×3×3 k-mesh, bands at 2 k-points): 3.9 min on 16 vCPUs (Intel Xeon).", "Together these used 79 vCPU-minutes."]}}